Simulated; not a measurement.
{"subject": "cubic ZnS with I on 3.12% of the S sites (8.0×10²⁰ cm⁻³)", "series": ["Dopants on 3.12% of the S sites of cubic ZnS (8.0×10²⁰ cm⁻³)", "I on S in cubic ZnS"], "host": {"name": "cubic ZnS", "space_group": "F-43m", "conventional_vectors_ang": {"a": [5.39, 0.0, 0.0], "b": [0.0, 5.39, 0.0], "c": [0.0, 0.0, 5.39]}, "about": "Its lattice was relaxed beforehand in our DFT code, with r²SCAN.", "conduction_edge_at": "Γ", "valence_edge_at": "Γ"}, "cell": {"about": "One neutral dopant in a periodic cell with the undoped lattice, so the dopants form an ordered array, all of them substitutional, with no pairs, clusters or compensating defects. It doesn't show whether so much can be dissolved, or how much of it would be active in a real sample. In particular, one neutral dopant can't form a negative DX centre by taking another's electron.", "formula": "Zn32S31I", "nearest_dopants_apart_ang": 10.8, "vectors_ang": [[10.78, 0.0, 0.0], [0.0, 10.78, 0.0], [0.0, 0.0, 10.78]]}, "structure": {"method": "r²SCAN in VASP 6.6.1 (our patched build), on a k-mesh of 3×3×3, through Γ, with our own optimiser. PBEsol first relaxed 6 starts with no symmetry in a cell of 64 atoms: the dopant on its site, with its neighbours moved out or in, with a bond broken in either of two ways, and shaken. r²SCAN then relaxed the lowest few there, each with the symmetry that it nearly had, and the best once more with no symmetry and a bond stretched. A form with less symmetry is taken only if it's lower by about 0.03 eV. In r²SCAN, a dopant whose valence differs from the replaced atom's began with a moment, and unless one is given lost it, or was lower without it. A hybrid's own relaxation, which wasn't run, might trap a carrier that this leaves free.", "site": "S site, beside 4 Zn", "point_group": "-43m", "keeps_the_site's_symmetry": true, "dopant's_move_ang": 0.0, "bonds_ang": ["Zn 2.743", "Zn 2.743", "Zn 2.743", "Zn 2.743"], "the_replaced_atom's_bonds_ang": ["Zn 2.334", "Zn 2.334", "Zn 2.334", "Zn 2.334"], "atoms_near_the_dopant_ang": ["I 0.000 0.000 0.000", "Zn -1.584 -1.584 -1.584", "Zn -1.584 1.584 1.584", "Zn 1.584 -1.584 1.584", "Zn 1.584 1.584 -1.584", "S 0.017 2.734 2.734", "S -0.017 2.734 -2.734", "S -0.017 -2.734 2.734", "S 0.017 -2.734 -2.734", "S 2.734 0.017 2.734", "S 2.734 -0.017 -2.734", "S 2.734 2.734 0.017", "S 2.734 -2.734 -0.017", "S -2.734 -0.017 2.734", "S -2.734 0.017 -2.734", "S -2.734 2.734 -0.017", "S -2.734 -2.734 0.017"]}, "lattice_strain": {"method": "r²SCAN in VASP 6.6.1 (our patched build): the doped cell's stress, less the undoped cell's and corrected for the plane waves' cutoff and the forces left on its atoms, over the host's stiffness. This is the strain that would free the cell, to first order, averaged over the dopant's orientations. It includes the free carriers' own effect. The bands below are at the undoped lattice, and the gap's further change is the undoped host's under this strain, in r²SCAN.", "known_error": "Against measured lattices, for 17 dopants in Si, Ge, diamond, GaAs, GaSb and two oxides, the median error in the strain over the dopants' density was 0.25 Å³, or 9%, with every sign right, which passed our check. In those oxides, Nb's in SrTiO₃ was 1% too large, and Sn's in In₂O₃ 37% too small. It has no layered host. ", "mean_linear_strain_percent": 0.708, "linear_strain_over_the_dopants'_density_ang3": 8.87, "gap's_further_change_eV": -0.098}, "bands": {"method": "Each method is a self-consistent run in VASP 6.6.1 (our patched build) on the structure above, with a Gaussian smearing of 0.08 eV and no spin–orbit coupling. Our own script unfolds its orbitals by projecting them on the host's Bloch states. A doped cell's band edge is where most of the weight of the host's edge state has gone, so the dopant's own states may lie in the gap beyond it. Where the dopant splits degenerate states, an edge or valley is the mean of those that fold onto one k-point of the cell. Changes are from the same cell with no dopant, and an edge's own shift is against the mean potential at the cores of the host's atoms beyond the dopant's neighbours. A share on an atom is that of the weight within all the atoms' spheres. Carriers count as free where over half of their orbital (or 35%, if that gives a whole number of them) lies on the host's few states nearest the edge, or nearly all on its nearest dozen, and the edge itself holds some. Two filled orbitals that share one such state evenly count as one. The plane waves reach 430 eV, with the PAW files I_GW, S_GW and Zn_GW. The undoped host's Fermi surface for that many carriers comes from fine k-meshes of its primitive cell, in the same method, at 0 K, and gives the rigid bands' values. The unfolded band's shift and slope at 4 pairs of k-points then give the values with the dopant, and those with the same carriers in a uniform background in its place. Those points lie away from the array's Bragg planes, on HSE06's surface for the nearest of 0.5, 1, 2 or 3 carriers in the cell. An ordered array also slows an orbital just by mixing in the host's states that it folds nearby, as a random alloy wouldn't. So the slope is divided by that which the same mixture of up to 14 of the nearest would have in the rigid bands. The Fermi level and the edges keep the array's repulsion between those states, except among nearly level ones, whose mean is taken. The optical mass is ne²/ε₀ωp², with ωp unscreened, so a measured plasma edge lies lower by about √ε∞. It has no enhancement by phonons. None of these functionals has the carriers' dynamical screening, which narrows a real doped crystal's gap, and only the hybrid has part of their exchange. The absorption edge is the lowest vertical transition that the carriers don't block, whether or not it's allowed, with no excitons or band tails. The band that holds no carriers is taken to shift as its edge does. The array folds host states near the conduction edge onto each other, and the dopant's self-consistent potential mixes them. The scattering potential is the root-mean-square matrix element between those that first become nearly level, about 1.17 eV from the edge and 0.58 Å⁻¹ apart, times the cell's volume. Where a second band is nearly level at the same wavevector, the mean includes the element with it too, which may be zero by symmetry. In the Born approximation the rate of scattering between them goes as its square. It isn't a mobility, and says nothing of scattering between other states. It's left out where the dopant mixes them strongly with further levels.", "known_error": "The masses missed our check against measured plasma energies: for 10 pairs of host and dopant, HSE06's median error was 32%, and the meta-GGAs' 19 to 34%. In HSE06, Mo in In₂O₃ got no mass, and counts as a miss. P in Ge was within 1%, Sn in In₂O₃ about 10% too light, C in GaAs 45% too heavy, and Nb in SrTiO₃ 65% too light. Two labs' masses for Al in ZnO themselves differ by a factor of 1.8. The rise of the absorption edge, or of the Fermi level over the valence edge, missed our check: for 10 donors in oxides and GaN, HSE06's was always above the measured one, by a median of 0.24 eV, or 82%, and the meta-GGAs' by 0.23 to 0.29 eV. It had the right order in 39 of the 41 pairs of one lab's samples that differ by over 0.05 eV. The gap's narrowing by carriers missed our check: for Si in β-Ga₂O₃ and Zn in GaAs, HSE06 gave only about 12% of that inferred from measurements, and the meta-GGAs about 5%. In our tests on F in ZnO and Al in Si, a cutoff of 620 eV with finer grids moved the meta-GGAs' change of gap, Fermi level and mass by at most 1%. For Al in 54 atoms of Si, a finer k-mesh moved HSE06's by 3%, 1% and under 1%. The array's shape matters. For 147 dopants in two shapes of cell, scaled to one concentration, r²SCAN's change of gap differed by a median of 0.012 eV (28% of it), and for one in ten by over 0.04 eV, or more than its own size. Between two shapes of cell, for 120 donors and acceptors in r²SCAN, the dopant's effect on the Fermi level differed by a median of 0.006 eV (2% of its depth), and for one in ten by over 0.04 eV (9%). Its effect on the mass differed by under 4% of the mass for nine in ten. ", "HSE06, a screened hybrid": {"k_mesh": "2×2×2, shifted off Γ", "spin": "It was run without spin.", "outcome": "Each dopant gives 1 free electron to the host's conduction band, or 8.0×10²⁰ cm⁻³.", "undoped_gap_eV": 3.357, "gap_change_eV": -0.091, "conduction_edge": {"shift_eV": -0.12, "weight_kept_percent": 94, "on_the_dopant_percent": 0.7}, "valence_edge": {"shift_eV": -0.029, "weight_kept_percent": 98, "on_the_dopant_percent": 2.6}, "free_electrons": {"with_the_dopant": {"fermi_level_above_the_conduction_edge_eV": 1.029, "fermi_level_above_the_valence_edge_eV": 4.296, "absorption_edge's_rise_eV": 1.037, "optical_mass_in_electron_masses": 0.416, "unscreened_plasma_energy_eV": 1.63}, "undoped_in_a_uniform_background": {"gap_change_eV": -0.094, "fermi_level_above_the_conduction_edge_eV": 1.058, "absorption_edge's_rise_eV": 1.062, "optical_mass_in_electron_masses": 0.417, "unscreened_plasma_energy_eV": 1.62}, "undoped_with_rigid_bands": {"fermi_level_above_the_conduction_edge_eV": 1.032, "absorption_edge's_rise_eV": 1.13, "optical_mass_in_electron_masses": 0.427, "unscreened_plasma_energy_eV": 1.61, "states_at_the_fermi_level_per_eV_cm3": 2.6e+21}}, "band_at_the_fermi_surface": {"slope_over_the_undoped_band's": 1.03, "at_each_pair_of_k_points": [1.04, 1.02, 1.02, 1.02], "with_only_the_seven_nearest_put_down_to_the_array": 1.02, "with_the_array's_own_slowing": 0.97, "weight_kept_percent": 84, "on_the_dopant_percent": 0.5, "on_the_replaced_atom_when_undoped_percent": 1.8}, "scattering_potential_for_electrons_eV_ang3": 90.0}, "r²SCAN, a meta-GGA": {"k_mesh": "6×6×6, shifted off Γ", "spin": "It was run without spin.", "outcome": "Each dopant gives 1 free electron to the host's conduction band, or 8.0×10²⁰ cm⁻³.", "undoped_gap_eV": 2.704, "gap_change_eV": -0.012, "conduction_edge": {"shift_eV": -0.038, "weight_kept_percent": 95, "on_the_dopant_percent": 0.6}, "valence_edge": {"shift_eV": -0.026, "weight_kept_percent": 98, "on_the_dopant_percent": 2.2}, "free_electrons": {"with_the_dopant": {"fermi_level_above_the_conduction_edge_eV": 0.983, "fermi_level_above_the_valence_edge_eV": 3.676, "absorption_edge's_rise_eV": 1.068, "optical_mass_in_electron_masses": 0.453, "unscreened_plasma_energy_eV": 1.56}, "undoped_in_a_uniform_background": {"gap_change_eV": -0.018, "fermi_level_above_the_conduction_edge_eV": 1.013, "absorption_edge's_rise_eV": 1.092, "optical_mass_in_electron_masses": 0.453, "unscreened_plasma_energy_eV": 1.56}, "undoped_with_rigid_bands": {"fermi_level_above_the_conduction_edge_eV": 1.01, "absorption_edge's_rise_eV": 1.107, "optical_mass_in_electron_masses": 0.454, "unscreened_plasma_energy_eV": 1.56, "states_at_the_fermi_level_per_eV_cm3": 2.2e+21}, "rigid_bands'_change_with_spin_orbit_coupling": {"fermi_level's_depth_eV": -0.001, "optical_mass_percent": 0}}, "band_at_the_fermi_surface": {"slope_over_the_undoped_band's": 1.0, "at_each_pair_of_k_points": [1.0, 1.0, 1.0, 1.0], "with_only_the_seven_nearest_put_down_to_the_array": 0.99, "with_the_array's_own_slowing": 0.95, "weight_kept_percent": 84, "on_the_dopant_percent": 0.5, "on_the_replaced_atom_when_undoped_percent": 1.7}, "scattering_potential_for_electrons_eV_ang3": 78.0}, "TASK, a meta-GGA made for band gaps": {"k_mesh": "6×6×6, shifted off Γ", "spin": "It was run without spin.", "outcome": "Each dopant gives 1 free electron to the host's conduction band, or 8.0×10²⁰ cm⁻³.", "undoped_gap_eV": 3.821, "gap_change_eV": -0.105, "conduction_edge": {"shift_eV": -0.131, "weight_kept_percent": 85, "on_the_dopant_percent": 0.3, "split_between": [{"shift_eV": -0.131, "weight_percent": 84}, {"shift_eV": 0.46, "weight_percent": 13}]}, "valence_edge": {"shift_eV": -0.026, "weight_kept_percent": 98, "on_the_dopant_percent": 2.0}, "free_electrons": {"with_the_dopant": {"fermi_level_above_the_conduction_edge_eV": 0.814, "fermi_level_above_the_valence_edge_eV": 4.529, "absorption_edge's_rise_eV": 0.805, "optical_mass_in_electron_masses": 0.463, "unscreened_plasma_energy_eV": 1.54}, "undoped_in_a_uniform_background": {"gap_change_eV": -0.052, "fermi_level_above_the_conduction_edge_eV": 0.868, "absorption_edge's_rise_eV": 0.913, "optical_mass_in_electron_masses": 0.482, "unscreened_plasma_energy_eV": 1.51}, "undoped_with_rigid_bands": {"fermi_level_above_the_conduction_edge_eV": 0.859, "absorption_edge's_rise_eV": 0.955, "optical_mass_in_electron_masses": 0.487, "unscreened_plasma_energy_eV": 1.5, "states_at_the_fermi_level_per_eV_cm3": 4.5e+21}}, "band_at_the_fermi_surface": {"slope_over_the_undoped_band's": 1.05, "at_each_pair_of_k_points": [1.09, 1.05, 1.05, 1.05], "with_only_the_seven_nearest_put_down_to_the_array": 1.03, "with_the_array's_own_slowing": 0.91, "weight_kept_percent": 63, "on_the_dopant_percent": 0.2, "on_the_replaced_atom_when_undoped_percent": 1.7}, "scattering_potential_for_electrons_eV_ang3": 110.0, "notes": ["The mass with the dopant is rough, and may change much with the cell, since the band keeps only 63% of its weight at the sampled k-points."]}, "LAK, a meta-GGA made for gaps and bonding": {"k_mesh": "6×6×6, shifted off Γ", "spin": "It was run without spin.", "outcome": "Each dopant gives 1 free electron to the host's conduction band, or 8.0×10²⁰ cm⁻³.", "undoped_gap_eV": 3.193, "gap_change_eV": -0.001, "conduction_edge": {"shift_eV": -0.027, "weight_kept_percent": 94, "on_the_dopant_percent": 0.6}, "valence_edge": {"shift_eV": -0.025, "weight_kept_percent": 98, "on_the_dopant_percent": 2.2}, "free_electrons": {"with_the_dopant": {"fermi_level_above_the_conduction_edge_eV": 0.89, "fermi_level_above_the_valence_edge_eV": 4.081, "absorption_edge's_rise_eV": 0.982, "optical_mass_in_electron_masses": 0.462, "unscreened_plasma_energy_eV": 1.54}, "undoped_in_a_uniform_background": {"gap_change_eV": -0.001, "fermi_level_above_the_conduction_edge_eV": 0.922, "absorption_edge's_rise_eV": 1.014, "optical_mass_in_electron_masses": 0.461, "unscreened_plasma_energy_eV": 1.54}, "undoped_with_rigid_bands": {"fermi_level_above_the_conduction_edge_eV": 0.923, "absorption_edge's_rise_eV": 1.016, "optical_mass_in_electron_masses": 0.461, "unscreened_plasma_energy_eV": 1.55, "states_at_the_fermi_level_per_eV_cm3": 3.3e+21}}, "band_at_the_fermi_surface": {"slope_over_the_undoped_band's": 1.0, "at_each_pair_of_k_points": [1.0, 1.0, 1.0, 1.0], "with_only_the_seven_nearest_put_down_to_the_array": 0.98, "with_the_array's_own_slowing": 0.93, "weight_kept_percent": 80, "on_the_dopant_percent": 0.4, "on_the_replaced_atom_when_undoped_percent": 1.7}, "scattering_potential_for_electrons_eV_ang3": 72.0}, "agreement": "The methods agree on the number of free carriers. At the undoped lattice the gap narrows in HSE06, r²SCAN and TASK, and changes by no more than 0.01 eV in LAK. Against the rigid bands', the optical mass changes by no more than 8% in HSE06, r²SCAN, TASK and LAK."}, "run_times": ["PBEsol relaxation of a doped cell in VASP, 6 runs (64 atoms): 406 to 811 s each on 8 vCPUs (AMD EPYC, Intel Xeon).", "r²SCAN relaxation of a doped cell in VASP, 2 runs (64 atoms): 810 to 3,694 s each on 32 vCPUs (AMD EPYC, Intel Xeon).", "r²SCAN bands of the doped cell in VASP (64 atoms): 992 s on 32 vCPUs (Intel Xeon).", "r²SCAN stress of the doped cell in VASP (64 atoms): 1,402 s on 32 vCPUs (AMD EPYC).", "r²SCAN stress of the undoped cell in VASP (64 atoms): 1,109 s on 32 vCPUs (AMD EPYC).", "r²SCAN bands of the undoped cell in VASP (64 atoms): 916 s on 32 vCPUs (Intel Xeon).", "r²SCAN bands of the undoped cell with carriers in a uniform background in VASP (64 atoms): 1,015 s on 32 vCPUs (Intel Xeon).", "TASK bands of the doped cell in VASP (64 atoms): 1,338 s on 32 vCPUs (AMD EPYC).", "TASK bands of the undoped cell in VASP (64 atoms): 872 s on 32 vCPUs (AMD EPYC).", "TASK bands of the undoped cell with carriers in a uniform background in VASP (64 atoms): 1,147 s on 32 vCPUs (AMD EPYC).", "LAK bands of the doped cell in VASP (64 atoms): 907 s on 32 vCPUs (AMD EPYC).", "LAK bands of the undoped cell in VASP (64 atoms): 1,068 s on 32 vCPUs (AMD EPYC).", "LAK bands of the undoped cell with carriers in a uniform background in VASP (64 atoms): 1,001 s on 32 vCPUs (Intel Xeon).", "HSE06 bands of the doped cell in VASP (64 atoms): 5,727 s on 32 vCPUs (Intel Xeon).", "HSE06 bands of the undoped cell in VASP (64 atoms): 5,537 s on 32 vCPUs (AMD EPYC).", "HSE06 bands of the undoped cell with carriers in a uniform background in VASP (64 atoms): 4,651 s on 32 vCPUs (AMD EPYC)."]}